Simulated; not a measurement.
{"series": "Core levels after adsorption of trimethylsilyl compounds, Me3SiX, on α-cristobalite SiO₂(101) with 4.9 single silanols per nm²", "what_changes": "the group X", "about": "These values are gathered from the members' own records, and the series may have further members that aren't given here. A pair of members is compared in the methods that have both. The methods disagree on it if two put it in opposite orders, each by more than any stated margin, and it's otherwise too close to tell if one is within that margin. Signs are counted likewise. A percentage is null where the mean size is within the margin. Agreement between methods doesn't show that they're right.", "quantities": [{"quantity": "Si 2p3/2 binding energy from the clean face's vacuum level, in eV", "methods_and_checks": ["Plane-wave PAW DFT in VASP 6.6.1, as the difference of total energies with and without a core hole, corrected on a surface for the hole's periodic images. Each functional takes the same structure, which r²SCAN+rVV10 in our DFT code relaxed, mostly from a learned potential's proposal. Each element's binding energies are tied to one measured line, so the functionals' agreement on their size shows little, and it's their changes between members that test them. The runs have a frozen core, and on our test molecules r²SCAN's 2p shifts of Al, Si, P and S were on average 6 to 7% larger than all-electron PySCF's, by up to 0.6 eV, and some metals' were off by as large a share or more. A small shift whose initial- and final-state parts nearly cancel can be off by a larger one. A member with unlike atoms of an element gives the sort that its note names. Unless the quantity names an element, that atom can be of another element from one member to the next, as the one that binds comes first. Outside metals each face has its own zero, its vacuum level, so a change of binding energy between faces includes that of their potentials, and spectra wouldn't show it as it stands. Members can differ in their site and coverage, and their own records have the known errors."], "members": [{"member": "SiMe3(OH)", "note": "2p3/2 of Si in SiMe3(OH) (which has no bond to the surface), bonded to O and 3 C; its sort is unchecked against measurements", "r²SCAN": 106.62, "HSE06": 106.65, "PBEsol": 106.58}, {"member": "SiMe3(OMe)", "note": "2p3/2 of Si in SiMe3(OMe) (which has no bond to the surface), bonded to O and 3 C; its sort is unchecked against measurements", "r²SCAN": 106.49, "HSE06": 106.51, "PBEsol": 106.44}, {"member": "SiMe3(OEt)", "note": "2p3/2 of Si in SiMe3(OEt) (which has no bond to the surface), bonded to O and 3 C; its sort is unchecked against measurements", "r²SCAN": 106.41, "HSE06": 106.43, "PBEsol": 106.35}, {"member": "SiMe3(NH2)", "note": "2p3/2 of Si in SiMe3(NH2) (which has no bond to the surface), bonded to N and 3 C; its sort is unchecked against measurements", "r²SCAN": 106.13, "HSE06": 106.15, "PBEsol": 106.1}, {"member": "SiMe3(NMe2)", "note": "2p3/2 of Si in SiMe3(NMe2) (which has no bond to the surface), bonded to N and 3 C; its sort is unchecked against measurements", "r²SCAN": 106.12, "HSE06": 106.14, "PBEsol": 106.08}, {"member": "SiMe3(NEt2)", "note": "2p3/2 of Si in SiMe3(NEt2) (which has no bond to the surface), bonded to N and 3 C; its sort is unchecked against measurements", "r²SCAN": 105.95, "HSE06": 105.97, "PBEsol": 105.91}, {"member": "SiMe3(NC4H8)", "note": "2p3/2 of Si in SiMe3(NC4H8) (which has no bond to the surface), bonded to N and 3 C; its sort is unchecked against measurements", "r²SCAN": 106.05, "HSE06": 106.06, "PBEsol": 106.01}, {"member": "SiMe3(NHSiMe3)", "note": "2p3/2 of Si in SiMe3(NHSiMe3) (which has no bond to the surface), bonded to N and 3 C; its sort is unchecked against measurements", "r²SCAN": 105.99, "HSE06": 105.99, "PBEsol": 105.94}], "agreement": {"margin": 0.1, "all methods": {"on_each_member's_sign": {"agree": 8, "disagree": 0}, "on_each_pair's_order": {"agree": 21, "disagree": 0, "too_close_to_tell": 7}}, "HSE06 against r²SCAN": {"on_each_member's_sign": {"agree": 8, "disagree": 0}, "on_each_pair's_order": {"agree": 21, "disagree": 0, "too_close_to_tell": 7}, "mean_difference": 0.0175, "mean_absolute_difference_as_percent_of_the_mean_size": 0.0, "mean_absolute_difference_in_changes_between_members_as_percent_of_their_mean_size": 3.1}, "PBEsol against r²SCAN": {"on_each_member's_sign": {"agree": 8, "disagree": 0}, "on_each_pair's_order": {"agree": 21, "disagree": 0, "too_close_to_tell": 7}, "mean_difference": -0.0438, "mean_absolute_difference_as_percent_of_the_mean_size": 0.0, "mean_absolute_difference_in_changes_between_members_as_percent_of_their_mean_size": 3.5}}}, {"quantity": "shift of the named atom's line from the free molecule's, in eV", "methods_and_checks": ["Plane-wave PAW DFT in VASP 6.6.1, as the difference of total energies with and without a core hole, corrected on a surface for the hole's periodic images. Each functional takes the same structure, which r²SCAN+rVV10 in our DFT code relaxed, mostly from a learned potential's proposal. Each element's binding energies are tied to one measured line, so the functionals' agreement on their size shows little, and it's their changes between members that test them. The runs have a frozen core, and on our test molecules r²SCAN's 2p shifts of Al, Si, P and S were on average 6 to 7% larger than all-electron PySCF's, by up to 0.6 eV, and some metals' were off by as large a share or more. A small shift whose initial- and final-state parts nearly cancel can be off by a larger one. A member with unlike atoms of an element gives the sort that its note names. Unless the quantity names an element, that atom can be of another element from one member to the next, as the one that binds comes first. Outside metals each face has its own zero, its vacuum level, so a change of binding energy between faces includes that of their potentials, and spectra wouldn't show it as it stands. Members can differ in their site and coverage, and their own records have the known errors."], "members": [{"member": "SiMe3(OH)", "note": "2p3/2 of Si in SiMe3(OH) (which has no bond to the surface), bonded to O and 3 C; counted from free SiMe3(OH)'s Si bonded to O and 3 C; its sort is unchecked against measurements", "r²SCAN": 0.15, "HSE06": 0.15, "PBEsol": 0.12}, {"member": "SiMe3(OMe)", "note": "2p3/2 of Si in SiMe3(OMe) (which has no bond to the surface), bonded to O and 3 C; counted from free SiMe3(OMe)'s Si bonded to O and 3 C; its sort is unchecked against measurements", "r²SCAN": 0.18, "HSE06": 0.17, "PBEsol": 0.13}, {"member": "SiMe3(OEt)", "note": "2p3/2 of Si in SiMe3(OEt) (which has no bond to the surface), bonded to O and 3 C; counted from free SiMe3(OEt)'s Si bonded to O and 3 C; its sort is unchecked against measurements", "r²SCAN": 0.17, "HSE06": 0.16, "PBEsol": 0.12}, {"member": "SiMe3(NH2)", "note": "2p3/2 of Si in SiMe3(NH2) (which has no bond to the surface), bonded to N and 3 C; counted from free SiMe3(NH2)'s Si bonded to N and 3 C; its sort is unchecked against measurements", "r²SCAN": 0.1, "HSE06": 0.09, "PBEsol": 0.06}, {"member": "SiMe3(NMe2)", "note": "2p3/2 of Si in SiMe3(NMe2) (which has no bond to the surface), bonded to N and 3 C; counted from free SiMe3(NMe2)'s Si bonded to N and 3 C; its sort is unchecked against measurements", "r²SCAN": 0.26, "HSE06": 0.26, "PBEsol": 0.22}, {"member": "SiMe3(NEt2)", "note": "2p3/2 of Si in SiMe3(NEt2) (which has no bond to the surface), bonded to N and 3 C; counted from free SiMe3(NEt2)'s Si bonded to N and 3 C; its sort is unchecked against measurements", "r²SCAN": 0.19, "HSE06": 0.18, "PBEsol": 0.15}, {"member": "SiMe3(NC4H8)", "note": "2p3/2 of Si in SiMe3(NC4H8) (which has no bond to the surface), bonded to N and 3 C; counted from free SiMe3(NC4H8)'s Si bonded to N and 3 C; its sort is unchecked against measurements", "r²SCAN": 0.35, "HSE06": 0.34, "PBEsol": 0.3}, {"member": "SiMe3(NHSiMe3)", "note": "2p3/2 of Si in SiMe3(NHSiMe3) (which has no bond to the surface), bonded to N and 3 C; counted from free SiMe3(NHSiMe3)'s Si bonded to N and 3 C; its sort is unchecked against measurements", "r²SCAN": 0.09, "HSE06": 0.08, "PBEsol": 0.05}], "agreement": {"margin": 0.1, "all methods": {"on_each_member's_sign": {"agree": 6, "disagree": 0, "too_close_to_tell": 2}, "on_each_pair's_order": {"agree": 8, "disagree": 0, "too_close_to_tell": 20}}, "HSE06 against r²SCAN": {"on_each_member's_sign": {"agree": 6, "disagree": 0, "too_close_to_tell": 2}, "on_each_pair's_order": {"agree": 9, "disagree": 0, "too_close_to_tell": 19}, "mean_difference": -0.0075, "mean_absolute_difference_as_percent_of_the_mean_size": 4.0, "mean_absolute_difference_in_changes_between_members_as_percent_of_their_mean_size": null}, "PBEsol against r²SCAN": {"on_each_member's_sign": {"agree": 6, "disagree": 0, "too_close_to_tell": 2}, "on_each_pair's_order": {"agree": 8, "disagree": 0, "too_close_to_tell": 20}, "mean_difference": -0.0425, "mean_absolute_difference_as_percent_of_the_mean_size": 22.8, "mean_absolute_difference_in_changes_between_members_as_percent_of_their_mean_size": null}}}, {"quantity": "O 1s binding energy from the clean face's vacuum level, in eV", "methods_and_checks": ["Plane-wave PAW DFT in VASP 6.6.1, as the difference of total energies with and without a core hole, corrected on a surface for the hole's periodic images. Each functional takes the same structure, which r²SCAN+rVV10 in our DFT code relaxed, mostly from a learned potential's proposal. Each element's binding energies are tied to one measured line, so the functionals' agreement on their size shows little, and it's their changes between members that test them. The runs have a frozen core, and on our test molecules r²SCAN's 2p shifts of Al, Si, P and S were on average 6 to 7% larger than all-electron PySCF's, by up to 0.6 eV, and some metals' were off by as large a share or more. A small shift whose initial- and final-state parts nearly cancel can be off by a larger one. A member with unlike atoms of an element gives the sort that its note names. Unless the quantity names an element, that atom can be of another element from one member to the next, as the one that binds comes first. Outside metals each face has its own zero, its vacuum level, so a change of binding energy between faces includes that of their potentials, and spectra wouldn't show it as it stands. Members can differ in their site and coverage, and their own records have the known errors."], "members": [{"member": "SiMe3(OH)", "note": "1s of O in SiMe3(OH) (which has no bond to the surface), bonded to H and Si; its sort is unchecked against measurements", "r²SCAN": 538.06, "HSE06": 538.02, "PBEsol": 538.06}, {"member": "SiMe3(OMe)", "note": "1s of O in SiMe3(OMe) (which has no bond to the surface), bonded to C and Si; its sort is unchecked against measurements", "r²SCAN": 538.03, "HSE06": 537.99, "PBEsol": 538.1}, {"member": "SiMe3(OEt)", "note": "1s of O in SiMe3(OEt) (which has no bond to the surface), bonded to C and Si; its sort is unchecked against measurements", "r²SCAN": 537.76, "HSE06": 537.71, "PBEsol": 537.82}], "agreement": {"margin": 0.1, "all methods": {"on_each_member's_sign": {"agree": 3, "disagree": 0}, "on_each_pair's_order": {"agree": 2, "disagree": 0, "too_close_to_tell": 1}}, "HSE06 against r²SCAN": {"on_each_member's_sign": {"agree": 3, "disagree": 0}, "on_each_pair's_order": {"agree": 2, "disagree": 0, "too_close_to_tell": 1}, "mean_difference": -0.0433, "mean_absolute_difference_as_percent_of_the_mean_size": 0.0, "mean_absolute_difference_in_changes_between_members_as_percent_of_their_mean_size": 3.3}, "PBEsol against r²SCAN": {"on_each_member's_sign": {"agree": 3, "disagree": 0}, "on_each_pair's_order": {"agree": 2, "disagree": 0, "too_close_to_tell": 1}, "mean_difference": 0.0433, "mean_absolute_difference_as_percent_of_the_mean_size": 0.0, "mean_absolute_difference_in_changes_between_members_as_percent_of_their_mean_size": 23.3}}}, {"quantity": "C 1s binding energy from the clean face's vacuum level, in eV", "methods_and_checks": ["Plane-wave PAW DFT in VASP 6.6.1, as the difference of total energies with and without a core hole, corrected on a surface for the hole's periodic images. Each functional takes the same structure, which r²SCAN+rVV10 in our DFT code relaxed, mostly from a learned potential's proposal. Each element's binding energies are tied to one measured line, so the functionals' agreement on their size shows little, and it's their changes between members that test them. The runs have a frozen core, and on our test molecules r²SCAN's 2p shifts of Al, Si, P and S were on average 6 to 7% larger than all-electron PySCF's, by up to 0.6 eV, and some metals' were off by as large a share or more. A small shift whose initial- and final-state parts nearly cancel can be off by a larger one. A member with unlike atoms of an element gives the sort that its note names. Unless the quantity names an element, that atom can be of another element from one member to the next, as the one that binds comes first. Outside metals each face has its own zero, its vacuum level, so a change of binding energy between faces includes that of their potentials, and spectra wouldn't show it as it stands. Members can differ in their site and coverage, and their own records have the known errors."], "members": [{"member": "SiMe3(OH)", "note": "1s of C in SiMe3(OH) (which has no bond to the surface), bonded to 3 H and Si; its sort is unchecked against measurements", "r²SCAN": 289.96, "HSE06": 289.99, "PBEsol": 289.99}, {"member": "SiMe3(OMe)", "note": "1s of C in SiMe3(OMe) (which has no bond to the surface), bonded to 3 H and Si; its sort is unchecked against measurements", "r²SCAN": 289.78, "HSE06": 289.79, "PBEsol": 289.79}, {"member": "SiMe3(OEt)", "note": "1s of C in SiMe3(OEt) (which has no bond to the surface), bonded to 3 H and Si; its sort is unchecked against measurements", "r²SCAN": 289.69, "HSE06": 289.7, "PBEsol": 289.7}, {"member": "SiMe3(NH2)", "note": "1s of C in SiMe3(NH2) (which has no bond to the surface), bonded to 3 H and Si; its sort is unchecked against measurements", "r²SCAN": 289.74, "HSE06": 289.76, "PBEsol": 289.77}, {"member": "SiMe3(NMe2)", "note": "1s of C in SiMe3(NMe2) (which has no bond to the surface), bonded to 3 H and Si; its sort is unchecked against measurements", "r²SCAN": 289.68, "HSE06": 289.69, "PBEsol": 289.68}, {"member": "SiMe3(NEt2)", "note": "1s of C in SiMe3(NEt2) (which has no bond to the surface), bonded to 3 H and Si; its sort is unchecked against measurements", "r²SCAN": 289.48, "HSE06": 289.5, "PBEsol": 289.49}, {"member": "SiMe3(NC4H8)", "note": "1s of C in SiMe3(NC4H8) (which has no bond to the surface), bonded to 3 H and Si; its sort is unchecked against measurements", "r²SCAN": 289.62, "HSE06": 289.64, "PBEsol": 289.62}, {"member": "SiMe3(NHSiMe3)", "note": "1s of C in SiMe3(NHSiMe3) (which has no bond to the surface), bonded to 3 H and Si; its sort is unchecked against measurements", "r²SCAN": 289.44, "HSE06": 289.45, "PBEsol": 289.44}], "agreement": {"margin": 0.1, "all methods": {"on_each_member's_sign": {"agree": 8, "disagree": 0}, "on_each_pair's_order": {"agree": 19, "disagree": 0, "too_close_to_tell": 9}}, "HSE06 against r²SCAN": {"on_each_member's_sign": {"agree": 8, "disagree": 0}, "on_each_pair's_order": {"agree": 19, "disagree": 0, "too_close_to_tell": 9}, "mean_difference": 0.0162, "mean_absolute_difference_as_percent_of_the_mean_size": 0.0, "mean_absolute_difference_in_changes_between_members_as_percent_of_their_mean_size": 4.2}, "PBEsol against r²SCAN": {"on_each_member's_sign": {"agree": 8, "disagree": 0}, "on_each_pair's_order": {"agree": 19, "disagree": 0, "too_close_to_tell": 9}, "mean_difference": 0.0113, "mean_absolute_difference_as_percent_of_the_mean_size": 0.0, "mean_absolute_difference_in_changes_between_members_as_percent_of_their_mean_size": 7.1}}}, {"quantity": "N 1s binding energy from the clean face's vacuum level, in eV", "methods_and_checks": ["Plane-wave PAW DFT in VASP 6.6.1, as the difference of total energies with and without a core hole, corrected on a surface for the hole's periodic images. Each functional takes the same structure, which r²SCAN+rVV10 in our DFT code relaxed, mostly from a learned potential's proposal. Each element's binding energies are tied to one measured line, so the functionals' agreement on their size shows little, and it's their changes between members that test them. The runs have a frozen core, and on our test molecules r²SCAN's 2p shifts of Al, Si, P and S were on average 6 to 7% larger than all-electron PySCF's, by up to 0.6 eV, and some metals' were off by as large a share or more. A small shift whose initial- and final-state parts nearly cancel can be off by a larger one. A member with unlike atoms of an element gives the sort that its note names. Unless the quantity names an element, that atom can be of another element from one member to the next, as the one that binds comes first. Outside metals each face has its own zero, its vacuum level, so a change of binding energy between faces includes that of their potentials, and spectra wouldn't show it as it stands. Members can differ in their site and coverage, and their own records have the known errors."], "members": [{"member": "SiMe3(NH2)", "note": "1s of N in SiMe3(NH2) (which has no bond to the surface), bonded to 2 H and Si; its sort is unchecked against measurements", "r²SCAN": 404.35, "HSE06": 404.35, "PBEsol": 404.36}, {"member": "SiMe3(NMe2)", "note": "1s of N in SiMe3(NMe2) (which has no bond to the surface), bonded to 2 C and Si; its sort is unchecked against measurements", "r²SCAN": 404.36, "HSE06": 404.39, "PBEsol": 404.49}, {"member": "SiMe3(NEt2)", "note": "1s of N in SiMe3(NEt2) (which has no bond to the surface), bonded to 2 C and Si; its sort is unchecked against measurements", "r²SCAN": 403.97, "HSE06": 404.02, "PBEsol": 404.11}, {"member": "SiMe3(NC4H8)", "note": "1s of N in SiMe3(NC4H8) (which has no bond to the surface), bonded to 2 C and Si; its sort is unchecked against measurements", "r²SCAN": 404.11, "HSE06": 404.16, "PBEsol": 404.25}, {"member": "SiMe3(NHSiMe3)", "note": "1s of N in SiMe3(NHSiMe3) (which has no bond to the surface), bonded to H and 2 Si; its sort is unchecked against measurements", "r²SCAN": 403.58, "HSE06": 403.59, "PBEsol": 403.64}], "agreement": {"margin": 0.1, "all methods": {"on_each_member's_sign": {"agree": 5, "disagree": 0}, "on_each_pair's_order": {"agree": 9, "disagree": 0, "too_close_to_tell": 1}}, "HSE06 against r²SCAN": {"on_each_member's_sign": {"agree": 5, "disagree": 0}, "on_each_pair's_order": {"agree": 9, "disagree": 0, "too_close_to_tell": 1}, "mean_difference": 0.028, "mean_absolute_difference_as_percent_of_the_mean_size": 0.0, "mean_absolute_difference_in_changes_between_members_as_percent_of_their_mean_size": 7.2}, "PBEsol against r²SCAN": {"on_each_member's_sign": {"agree": 5, "disagree": 0}, "on_each_pair's_order": {"agree": 9, "disagree": 0, "too_close_to_tell": 1}, "mean_difference": 0.096, "mean_absolute_difference_as_percent_of_the_mean_size": 0.0, "mean_absolute_difference_in_changes_between_members_as_percent_of_their_mean_size": 17.5}}}]}